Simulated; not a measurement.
{"formula": "RbIn2NpBr6", "space_group": "R3", "property": "magnetic ground state among collinear orders", "method": {"name": "r²SCAN+U (U = 1 eV on Np)", "program": "dft", "known_error": "Our tests don't give its error for the magnetic order of a compound of Np or Pu, and it can choose the wrong order, or give one to a crystal that really has none."}, "notes": ["The moments are spins alone, and a site's is that within a sphere whose radius is about 0.4 of its atom's shortest bond.", "The values with spin–orbit coupling rest on a further run, with no atom moved and the spins started along c. All the others leave it out. A small change in an actinide's spin doesn't show that the coupling matters little.", "The moments on neptunium are the spins alone, without the orbital moment, which opposes the spin and is usually as large or larger. The real moments on neptunium, and their order, may be quite different, or they may vanish."], "caution": "Some of these results are doubtful; see the notes after them.", "structure": {"cell": {"a": 8.285, "c": 20.694}, "sites": [["Rb", "3a", 0, 0, 0], ["In", "3a", 0, 0, 0.2094], ["In", "3a", 0, 0, 0.7205], ["Np", "3a", 0, 0, 0.5154], ["Br", "9b", 0.0658, 0.3459, 0.1092], ["Br", "9b", 0.0728, 0.681, 0.2756]], "relaxed_in": "r²SCAN+U (U = 1 eV on Np)", "starting_structure": "a calculated one from the Alexandria database"}, "values": {"magnetic_order": "ferromagnetic", "kind_of_order_is_decided_in_this_method": false, "net_moment_μB_per_formula_unit": 4.0, "magnetisation_T": 0.11, "site_moments_μB": {"Np": 3.77}, "with_spin_orbit": {"sizes_of_spin_moments_μB": {"Np": 3.65}, "net_spin_moment_μB_per_formula_unit": 3.88}, "without_it_on_the_same_k_points": {"sizes_of_spin_moments_μB": {"Np": 3.77}, "net_spin_moment_μB_per_formula_unit": 4.0}}, "ground_state": {"method": "r²SCAN+U", "program": "dft", "energy_above_hull_meV_per_atom": 50}, "notes_on_the_results": {"notes": ["The magnetic order is undecided, since the lowest states are too close to rank with confidence. One of them has opposed spins and no net moment, and the values are for another. The spins lie 8.3 Å or more apart and hardly couple, so they would be paramagnetic at all but the lowest temperatures.", "This is the lowest state found from four collinear starts. With the full k-points, and relaxed only where that promised a gain, the best other state, in which the share of Np–Np pairs that are opposed is 2/3 at 8.29 Å and 2/3 at 8.39 Å, lies within 0.1 meV per Np of it. The gap depends on the order: in r²SCAN+U and on the same k-points, another state, with opposed spins and no net moment, has a gap that is 0.06 eV wider.", "The electrons with a U may settle in several states, and this is the lowest that a search found in this cell."]}}